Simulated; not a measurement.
{"formula": "ZrSe2", "space_group": "P-3m1", "property": "relaxed structure and ground state", "method": {"name": "r²SCANh", "program": "dft", "in_general": "The crystal is relaxed with density functional theory in a plane-wave PAW code, using r²SCANh, a hybrid of r²SCAN with a tenth of exact exchange, with spin. DFT starts from a learned potential's guess (PET-MAD or PET-OMat) where that lies near the starting structure, and from the starting structure too where the guess goes far. A few collinear magnetic orders are tried wherever a moment survives, and the relaxation keeps the starting symmetry unless such an order lowers it. All this is at 0 K, for perfectly ordered crystals, without zero-point energy, spin–orbit coupling, a Hubbard U or long-range dispersion forces. Here r²SCAN relaxes each crystal first and searches its magnetic orders. r²SCANh then relaxes it again on a coarser k-mesh, and its energy is corrected to the usual mesh by the change that r²SCAN shows between the two. That leaves an error of about 2 meV per atom in an insulator, and up to 20 in a metal. Where both functionals give a crystal no moments and a gap of over 0.15 eV, and r²SCAN shows that the coarser mesh displaces its structure, that is corrected in the same way."}, "structure": {"cell": {"a": 3.811, "c": 6.422}, "sites": [["Zr", "1a", 0, 0, 0], ["Se", "2d", "1/3", "2/3", 0.2421]], "relaxed_in": "r²SCANh", "starting_structure": "a calculated one from the Materials Project", "before_relaxation": {"space_group": "P-3m1", "cell": {"a": 3.811, "c": 6.4}, "sites": [["Zr", "1a", 0, 0, 0], ["Se", "2d", "1/3", "2/3", 0.2441]]}}, "values": {"volume_Å3_per_atom": 26.93, "density_g_per_cm3": 5.12, "formation_energy_eV_per_atom": -1.63, "band_gap_eV": 1.26, "least_direct_gap_eV": 1.95, "magnetic_order": "none"}, "notes_on_the_results": {"notes": ["Relaxed ZrSe₂: space group P-3m1, 3 atoms in the primitive cell, 26.93 Å³ per atom, 5.12 g/cm³", "Neighbours: Zr has 6 Se at 2.69 Å [ZrSe₆ octahedron]. Se has 3 Zr at 2.69 Å. The shortest Zr–Zr distance is 3.81 Å.", "The strongest bonds, judged by their lengths, form layers, and the shortest contact between those is Se–Se at 3.98 Å.", "Formation energy: −1.630 eV per atom, from ω-Zr (space group P6/mmm; r²SCANh puts this form 13 meV per atom lower than hcp Zr) and trigonal Se (space group P3_121).", "Magnetism: no moments.", "r²SCAN had relaxed the crystal to 26.88 Å³ per atom.", "Band gap (r²SCANh): 1.26 eV, indirect, from Γ to L. The least direct gap is 1.95 eV, at Γ. On this structure r²SCAN's gap is 0.79 eV, and its least direct gap is 1.43 eV."]}, "run_times": {"this_calculation": ["r²SCAN single point, 4 runs (3 atoms): from 4 s (144 k-points, spin-polarised) to 6 s (576 k-points) on 4 vCPUs (Intel Xeon), summing to 18 s.", "r²SCAN relaxation, 2 runs (3 atoms): 6 s (576 k-points, 2 steps) and 7 s (288 k-points, 6 steps) on 4 vCPUs (Intel Xeon).", "r²SCANh relaxation (3 atoms, 144 k-points, 6 steps): 32 s on 16 vCPUs (Intel Xeon).", "r²SCAN single point with band energies, 3 runs (3 atoms, 320 k-points): from 5 s (bands at 12 k-points) to 10 s (bands at 190 k-points) on 4 vCPUs (Intel Xeon), summing to 23 s.", "r²SCANh single point (3 atoms, 240 k-points): 6 s on 16 vCPUs (AMD EPYC).", "r²SCANh single point with band energies (3 atoms, 240 k-points, bands at 5 k-points): 8 s on 16 vCPUs (AMD EPYC).", "Together these used 16 vCPU-minutes."]}}